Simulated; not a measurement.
{"material": "amorphous Ti₆₀Ta₃₅Al₅ oxide", "family": "amorphous high-κ oxides", "design": {"base": "Ti", "second": "Ta", "second_percent": 35, "third": "Al", "third_percent": 5, "fourth": null, "fourth_percent": 0, "nitrogen": 0}, "nominal_atomic_percent": {"Al": 1.59, "O": 68.25, "Ta": 11.11, "Ti": 19.05}, "method": "The learned potential PET-MAD-S 1.6 cooled 6 melts of about 100 atoms (starting temperature 3700 to 4300 K) at 82 to 95 K/ps, with its pressure corrected to DFT's, to 45% of their starting temperature, and then to 300 K in a few ps. r²SCAN+rVV10 then relaxed each glass's atoms and volume at 0 K. Springs kept the hot anions from pairing. So fast a quench leaves more disorder than a real glass has, and the composition may really crystallise or unmix. VASP then calculated the cells in r²SCAN+rVV10 at one k-point, without spin. A cell counts as relaxed if no force is over 0.15 eV/Å. A learned potential proposes how the ions follow a strain or a field, and directions in which it slides are pinned. That can leave one cell's modulus a fifth too high. The moduli are Voigt's averages, an upper bound. Neighbours are counted within 1.32 times the cation's usual distance to its three nearest anions, and their means are over the cations. The mean bond length averages each kind of bond's median. The formation energy is from the elements' crystals and molecules, whose runs had their own cutoff and k-meshes, with no correction. The electrons' responses are plain r²SCAN's. The spectrum is of independent electrons on a finer mesh, with the empty bands raised by HSE06's shift. Tauc's line is fitted where α is 30,000 to 200,000 per cm, and no gap is given where it ends well below the cells' lowest transitions. The index is at 633 nm, from ε∞ in a finite field, with that spectrum's dispersion.", "check_against_measurements": {"summary": "Against measurements on dense films and bulk glasses of oxides and oxynitrides, this method's mean error, and its root-mean-square error in a change, were: density 1% low and 5% (45 cases); Young's modulus 18% low and 21% (29 cases); index 1% high and 3% (34 cases); dielectric constant κ 3% low and 37% (76 cases); Tauc gap 13% low and 23% (31 cases, and 1 with no value). Over amorphous materials of all sorts, they were 1% high and 2% for 50 bond lengths, and 1% high and 13% for 53 coordination numbers. No formation energy or thermal conductivity was compared.", "properties": {"density": {"bar": "met", "least_change_taken_as_resolved": "12%"}, "Young's modulus": {"bar": "missed, with an error in a change of 21% (23% among films), against a bar of 11% and 64% for predicting no change", "least_change_taken_as_resolved": "26%"}, "refractive index": {"bar": "missed, with an error in a change of 4.1% among films, against a bar of 3.5% and 19% for predicting no change", "least_change_taken_as_resolved": "7%"}, "dielectric constant κ": {"bar": "missed, with an error in a change of 37% (45% among films), against a bar of 15% and 90% for predicting no change", "least_change_taken_as_resolved": "57%"}, "Tauc gap": {"bar": "missed, with an error in a change of 23%, against a bar of 9% and 39% for predicting no change", "least_change_taken_as_resolved": "26%"}, "mean bond length": {"bar": "missed, with an error in a change of 2.7% among films, against a bar of 2% and 22% for predicting no change", "least_change_taken_as_resolved": "4%"}, "mean coordination number": {"bar": "missed, with an error in a change of 13% (15% among films), against a bar of 10% and 69% for predicting no change", "least_change_taken_as_resolved": "17%"}}}, "density_g_per_cm3": {"mean": 5.55, "standard_error": 0.072, "cells": 6}, "youngs_modulus_gpa": {"mean": 105.455, "standard_error": 3.196, "cells": 6}, "refractive_index": {"mean": 2.252, "standard_error": 0.017, "cells": 4}, "static_dielectric_constant": {"mean": 23.304, "standard_error": 1.306, "cells": 4}, "tauc_gap_ev": {"mean": 4.213, "standard_error": 0.016, "cells": 4}, "mean_coordination": {"mean": 5.616, "standard_error": 0.053, "cells": 6}, "mean_bond_length_angstrom": {"mean": 1.945, "standard_error": 0.008, "cells": 6}, "formation_energy_ev_per_atom": {"mean": -3.178, "standard_error": 0.005, "cells": 6}, "reuss_lower_bound_on_youngs_modulus_gpa": 89.953, "neighbours": {"Al": {"O": {"number": 4.556, "median_distance_angstrom": 1.795}}, "O": {"Al": {"number": 0.1, "median_distance_angstrom": 1.795}, "Ta": {"number": 1.002, "median_distance_angstrom": 1.992}, "Ti": {"number": 1.506, "median_distance_angstrom": 1.923}}, "Ta": {"O": {"number": 6.119, "median_distance_angstrom": 1.992}}, "Ti": {"O": {"number": 5.404, "median_distance_angstrom": 1.923}}}, "spectrum": {"note": "Near and below the gap it includes the defect states that so fast a quench leaves.", "photon_energy_ev": [3.2, 3.7, 4.2, 4.7, 5.2, 5.7, 6.2, 6.7, 7.2], "epsilon_2": [0.0, 0.0, 0.033, 1.087, 3.572, 5.399, 6.009, 5.883, 5.678]}, "notes_on_the_results": {"remarks": ["HSE06's highest filled and lowest empty levels at Γ, which may be a defect's, lie 4.18, 4.24, 4.28, 4.23 eV apart in the cells. It puts the six levels on each side of the gap 1.18 eV further apart, on average, than r²SCAN does.", "Tauc's line is fitted to the cells' mean r²SCAN spectrum of independent electrons, raised by that much, where α is 30,000 to 200,000 cm⁻¹. α first reaches 10,000 cm⁻¹ at 4.35 eV and 100,000 cm⁻¹ at 4.75 eV.", "The cells' own indices are 2.261, 2.201, 2.262, 2.283, and those cells' mean density is 5.452 g/cm³."]}, "run_times": ["melt and quench on the learned potential PET-MAD-S 1.6 (with VASP's single points, to correct its pressure), 6 runs (97 to 104 atoms): 6,521 to 12,531 s each on 4 vCPUs (AMD EPYC).", "r²SCAN+rVV10 relaxation in VASP, 6 runs (97 to 104 atoms): 453 to 2,421 s each on 16 vCPUs (AMD EPYC, Intel Xeon).", "r²SCAN response to a field in VASP, 4 runs (97 to 104 atoms): 1,641 to 2,781 s each on 16 vCPUs (AMD EPYC).", "r²SCAN+rVV10 force constants in VASP, 4 runs (97 to 104 atoms): 668 to 816 s each on 16 vCPUs (AMD EPYC, Intel Xeon).", "r²SCAN+rVV10 elastic constants in VASP, 6 runs (97 to 104 atoms): 1,071 to 1,735 s each on 16 vCPUs (AMD EPYC, Intel Xeon).", "HSE06 levels in VASP, 4 runs (97 to 104 atoms): 276 to 391 s each on 16 vCPUs (AMD EPYC).", "r²SCAN optical spectrum in VASP, 4 runs (97 to 104 atoms): 768 to 981 s each on 16 vCPUs (AMD EPYC)."]}